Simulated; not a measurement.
{"formula": "Ti5Sn2C3", "space_group": "R-3m", "property": "Bader charges", "method": {"name": "r²SCAN, with Bader's analysis of the density", "program": "our DFT code", "known_error": "In our tests on over 100 crystals, our DFT code's and VASP's mean charges of an element differed by 0.01 e in the median, and by about 0.3 e at most, in perchlorates, where our DFT code's match a calculation with all the electrons."}, "notes": ["Sites are numbered by element in the order of the structure's list, and are given only where an element's atoms differ by 0.05 e or more.", "A Bader charge is not an oxidation state: in a salt it's usually smaller, and in an alloy it also counts how the atoms share the space.", "Our own script averages the atoms' charges, and gives any maximum of the density on a bond between two like atoms of a non-metal or metalloid to those atoms.", "Electrons between the atoms, as in an electride, count as an atom's unless the density has a maximum there.", "The values leave out spin–orbit coupling."], "structure": {"cell": {"a": 3.149, "c": 48.572}, "sites": [["Ti", "3a", 0, 0, 0], ["Ti", "6c", 0, 0, 0.1895], ["Ti", "6c", 0, 0, 0.2855], ["Sn", "6c", 0, 0, 0.0957], ["C", "3b", 0, 0, 0.5], ["C", "6c", 0, 0, 0.3596]], "relaxed_in": "r²SCAN", "starting_structure": "a calculated one, made by putting other elements into a structure from the Materials Project or the Crystallography Open Database and relaxing it with the learned potential PET-OMat"}, "values": {"mean_charges_e": {"Ti": 1.56, "Sn": -0.87, "C": -2.02}, "charges_of_unlike_sites_e": {"Ti1": 1.74, "Ti2": 1.49, "Ti3": 1.53, "C1": -2.11, "C2": -1.97}, "mean_basin_volumes_Å3": {"Ti": 9.4, "Sn": 25.7, "C": 13.5}}, "ground_state": {"method": "r²SCAN", "program": "our DFT code", "energy_above_hull_meV_per_atom": 0, "magnetic_order": "none"}, "run_times": {"this_property": ["Our DFT code, r²SCAN single point with Bader charges (10 atoms, 625 k-points): 21 s on 4 vCPUs (AMD EPYC)."]}}